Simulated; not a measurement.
{"formula": "Ti2FeNiRh2Al2", "space_group": "P-4m2", "property": "electric field gradients and quadrupole couplings", "method": {"name": "r²SCAN", "program": "our DFT code", "known_error": "In our tests on 74 crystals, none a known magnet or with a U, 83 quadrupole couplings lay typically 10% from the measured ones, but small ones can be far off, and in four salts with nearly degenerate d orbitals Fe's Mössbauer splittings were mostly 1.6 to 3 times too large."}, "notes": ["The gradients are for atoms at rest. Vzz is the tensor's principal value of largest size. A coupling is the size of eQVzz/h, for the isotope's tabulated quadrupole moment Q (Stone, IAEA, INDC(NDS)-0833, 2021). A site's number counts its element's sites in the structure's order.", "The gradient at Ni is less sure than the known error says. In our repeats of gradients over 0.3 × 10²¹ V/m² that passed our other checks, our DFT code's and VASP's sizes differed by over a quarter at 17 of 48 sites of Ni and 12 of 44 of Ir, against 4% of all others.", "The gradients are those of the magnetic state, whose order, uneven filling of the orbitals or slight distortion can give a site a gradient or an asymmetry that the structure's symmetry forbids. Where it makes a site's atoms differ, the largest is given. An NQR line leaves out the hyperfine field of that order, which would split it.", "The remaining notes are on the crystal's structure and ground state.", "r²SCAN puts the magnetic metals Cr, Fe and Co too low in energy beside many of their compounds, so one that has been made can seem unstable, most of all where that element is among its competing phases.", "r²SCAN can give a metal moments that are too large, or that the real one lacks, and can choose the wrong order."], "caution": "Some of these results are doubtful; see the notes after them.", "values": {"sites": {"Ti": {"Vzz_1e21_V_per_m2": -0.63, "asymmetry": 1.0, "isotope": "49Ti", "quadrupole_coupling_size_MHz": 3.77, "highest_NQR_line_MHz": 0.721}, "Fe": {"Vzz_1e21_V_per_m2": 0.45, "asymmetry": 0.0}, "Ni": {"Vzz_1e21_V_per_m2": 0.06, "asymmetry": 0.0, "isotope": "61Ni", "quadrupole_coupling_size_MHz": 0.218, "highest_NQR_line_MHz": 0.109}, "Rh1": {"Vzz_1e21_V_per_m2": 2.27, "asymmetry": 0.0}, "Rh2": {"Vzz_1e21_V_per_m2": -2.13, "asymmetry": 0.0}, "Al": {"Vzz_1e21_V_per_m2": -0.3, "asymmetry": 0.84, "Vzz_axis": "at right angles to c", "isotope": "27Al", "quadrupole_coupling_size_MHz": 1.07, "highest_NQR_line_MHz": 0.291}}}, "structure": {"cell": {"a": 4.235, "c": 5.917}, "sites": [["Ti", "2g", 0, 0.5, 0.2452], ["Fe", "1a", 0, 0, 0], ["Ni", "1c", 0.5, 0.5, 0.5], ["Rh", "1b", 0.5, 0.5, 0], ["Rh", "1d", 0, 0, 0.5], ["Al", "2g", 0, 0.5, 0.7497]], "relaxed_in": "r²SCAN", "starting_structure": "a calculated one from the Open Quantum Materials Database"}, "ground_state": {"method": "r²SCAN", "program": "our DFT code", "energy_above_hull_meV_per_atom": 13, "magnetic_order": "antiferromagnetic"}, "notes_on_the_results": {"notes": ["By Löwdin's projections, Al's p orbital along the axis of Vzz holds 0.89 electrons, and the two across it 0.88 each on average. These counts move charge from anions to cations, so they compare only between sites with like neighbours, and to about 0.03 electron. In our tests an imbalance of under 0.2 electron followed the gradient poorly.", "At Ti, Fe, Ni, Rh1 and Rh2, a coarser mesh of k-points may change the gradient by up to a quarter, or by 0.04 × 10²¹ V/m² where it is small.", "Where the asymmetry is near 1, Vzz's sign and axis say little."]}, "run_times": {"this_property": ["Our DFT code, r²SCAN single point with electric field gradients, 5 runs (16 atoms, spin-polarised): from 71 s (432 k-points) to 18 min (972 k-points) on 16 vCPUs (AMD EPYC), summing to 31 min.", "Our DFT code, r²SCAN single point, 2 runs (16 atoms, 432 k-points, spin-polarised): 2.1 to 4.6 min each on 16 vCPUs (AMD EPYC).", "Together these used 10 vCPU-hours."]}}